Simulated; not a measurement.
{"formula": "EuYbH2I2", "space_group": "P4mm", "property": "one free layer's structure and bands, and the energy to peel it off the crystal", "method": {"name": "r²SCAN+rVV10, with HSE06 for the gap that is marked so", "program": "our DFT code", "known_error": "Layers with moments or a Hubbard U are all but untested against measurement, and in our tests of r²SCAN+rVV10 on others its exfoliation energies lay within the wide scatter of measurements for three crystals and 35% under the one measurement for a fourth, the gaps of 11 monolayers were on average a fifth narrower than tunnelling spectra give on a substrate (which itself narrows them), and the ionisation energies of three dichalcogenides were within 0.15 eV of the usual values on a substrate, so that with the narrow gaps their affinities came out 0.4 to 0.6 eV too large, while wide-gap BN's ionisation energy was 1.5 eV too small. Those tests were all without HSE06."}, "notes": ["The layer is polar, so its ionisation energies and affinities are for its lower face and then its upper one, by the heights in its structure.", "The layer's other figures leave out spin–orbit coupling.", "The free layer keeps the order of spins that it has within the crystal, and no other was tried.", "The shortest contact between the crystal's layers is I–I.", "The layer was relaxed with about 14 Å of vacuum between its images, keeping its symmetry, and wasn't tested for distortions or unstable vibrations. Its cell is converged to about 0.3% by its stress, with any steps made between relaxations in fixed cells.", "The space group and the ground state are the bulk crystal's, as are the sizes of the errors in the later notes, though their warnings about the method hold for the layer too.", "The remaining notes are on the crystal's structure and ground state.", "r²SCAN can make the volume of a compound of divalent Eu 5% too small. r²SCAN binds trivalent Yb too weakly, by about 0.6 eV for each Yb atom beyond its usual error, and divalent YbCl₂ by 0.4, in our tests against measurement.", "r²SCAN puts europium's and ytterbium's filled 4f states too high, so the real gap may be much wider than r²SCAN's.", "With spin–orbit coupling a gap in r²SCAN+rVV10 is usually too narrow, so it needn't be nearer the real one than the gap without.", "r²SCAN+rVV10 can choose the wrong magnetic order, or give one to a crystal that really has none."], "caution": "Some of these results are doubtful; see the notes after them.", "values": {"exfoliation_energy_meV_per_Å2": 16.8, "exfoliation_energy_meV_per_atom": 46, "layer_band_gap_eV": 0.54, "layer_gap_is_direct": null, "layer_least_direct_gap_within_one_spin_eV": 0.59, "layer_least_direct_gap_at": "M", "layer_band_gap_hse06_eV": 2.59, "layer_band_gap_with_spin_orbit_eV": 0.12, "layer_ionisation_energy_eV": [3.49, 3.51], "layer_electron_affinity_eV": [2.95, 2.97], "layer_step_in_vacuum_level_eV": 0.02, "layer_magnetic_order": "ferromagnetic", "layer_net_moment_μB_per_formula_unit": 7.0, "layer_thickness_between_outermost_nuclei_Å": 5.68, "layer_strain_when_freed_percent": -0.5, "layer_spacing_in_the_crystal_Å": 8.68, "shortest_contact_between_layers_Å": 4.21}, "structure": {"free_layer": {"layer_group_in_its_standard_setting": "p4mm", "cell": {"a": 4.03, "b": 4.03, "gamma": 90.0}, "columns": ["element", "x", "y", "height_Å", "moment_within_its_sphere_μB"], "atoms": [["Eu", 0.0, 0.0, -1.195, 6.68], ["Yb", 0.5, 0.5, 1.293, -0.01], ["H", 0.0, 0.5, 0.116, -0.01], ["H", 0.5, 0.0, 0.116, -0.01], ["I", 0.5, 0.5, -2.84, -0.03], ["I", 0.0, 0.0, 2.84, 0.0]], "relaxed_in": "r²SCAN+rVV10"}, "bulk_crystal": {"cell": {"a": 4.051, "c": 8.679}, "sites": [["Eu", "1a", 0, 0, 0], ["Yb", "1b", 0.5, 0.5, 0.2841], ["H", "2c", 0.5, 0, 0.1496], ["I", "1a", 0, 0, 0.4588], ["I", "1b", 0.5, 0.5, 0.8149]], "relaxed_in": "r²SCAN+rVV10", "starting_structure": "a calculated one from the Open Quantum Materials Database"}}, "ground_state": {"method": "r²SCAN+rVV10", "program": "our DFT code", "energy_above_hull_meV_per_atom": 12, "magnetic_order": "ferromagnetic", "kind_of_order_is_decided_in_this_method": false}, "notes_on_the_results": {"notes": ["The layer's gap comes out indirect, with its valence top at a point 0.6 of the way from Γ to X and its conduction bottom at M, but by under 0.1 eV, too little for the method to settle.", "In HSE06, by our DFT code, at the same positions and without spin–orbit coupling or a dipole correction, the layer's gap is 2.59 eV. With divalent europium this gap depends on the code: VASP's is usually about 0.3 eV narrower than our DFT code's. The crystal's gap in HSE06 is 2.21 eV.", "In our DFT code's r²SCAN+rVV10, with no dipole correction, the layer's gap is 0.12 eV with spin–orbit coupling and 0.54 eV without. The gaps alone don't show whether it has inverted the bands. The run with the coupling was started with the spins along the layer's normal.", "The remaining notes are on the crystal's structure and ground state.", "The magnetic order is undecided, since the lowest states are too close to rank with confidence.", "The gap depends on the order: in r²SCAN+rVV10 and on the same k-points, another state, with opposed spins and no net moment, has a gap that is 0.07 eV wider."]}, "run_times": {"this_property": ["Our DFT code, r²SCAN+rVV10 single point, 3 runs (6 atoms, spin-polarised): from 11 s (64 k-points, cell with vacuum) to 15 s (320 k-points) on 4 vCPUs (AMD EPYC), summing to 38 s.", "Our DFT code, r²SCAN+rVV10 single point (6 atoms, 320 k-points, spin-polarised): 41 s on 16 vCPUs (Intel Xeon).", "Our DFT code, r²SCAN+rVV10 relaxation in a fixed cell, 3 runs (6 atoms, 64 k-points, spin-polarised, cell with vacuum): from 12 s (4 steps) to 29 s (5 steps) on 16 vCPUs (Intel Xeon), summing to 54 s.", "Our DFT code, r²SCAN+rVV10 single point with band energies, 6 runs (6 atoms, 64 k-points, spin-polarised, cell with vacuum): from 15 s (bands at 91 k-points) to 36 s (bands at 48 k-points) on 16 vCPUs (Intel Xeon), summing to 2.6 min.", "Our DFT code, r²SCAN+rVV10 single point with band energies (6 atoms, 36 k-points, bands at 16 k-points, spin-polarised): 16 s on 4 vCPUs (AMD EPYC).", "Our DFT code, HSE06 single point with band energies, 2 runs (6 atoms, spin-polarised): 71 s (75 k-points, bands at 4 k-points) and 4.5 min (36 k-points, bands at 3 k-points) on 16 vCPUs.", "Our DFT code, r²SCAN+rVV10+SOC single point with band energies, 2 runs (6 atoms, 36 k-points): 19 s (bands at 16 k-points) and 38 s (with a search for the band edges over many further k-points) on 16 vCPUs.", "Together these used 2.9 vCPU-hours."]}}